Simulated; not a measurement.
{"film": "amorphous In–Ga–Zn oxide (In:Ga:Zn = 1:3:6)", "defect": "one H in an oxygen vacancy", "series": "Single H atoms in oxygen vacancies in amorphous In–Ga–Zn oxide (In:Ga:Zn = 1:3:6), from site to site", "method": "Plane-wave PAW DFT in our DFT code, at the one k-point (¼, ¼, ¼) and at the film's own fixed lattice. r²SCAN found the structures, with the middle of a smooth cutoff at 330 eV in the searches and then at 540 eV. HSE06, DD-PBE0 and HISS are single points at those structures, at 510 eV. DD-PBE0 has 1/ε∞ = 0.288 of exact exchange, by the film's calculated ε∞, and HISS is a double range-separated hybrid. An even number of electrons was relaxed without spin, and then tested for a lower magnetic state in r²SCAN, but in the hybrids only at saddles with a narrow gap. \"HSE06, relaxed\" is no single point, but has each structure converged again in HSE06. At each charge DFT relaxed starting structures about the site, and for a full shell that stayed there a learned potential proposed more. The lowest form at the site was taken, which needn't be the lowest in the cell. Where hops were searched, it then settled, step by step, into any lower minimum that it reaches with its electrons kept, either over less than 0.2 eV or, if that minimum is no hop away, by a way no higher than its lowest hop. Values are for the settled form unless they say otherwise. Only forms with the H on metal were searched, and a hydroxyl beside trapped electrons may lie lower. Further electrons count as the defect's if a metal within 4.2 Å of the H has a good share of them, so their trap may be a new bond beside it. Some starts at −1 moved metals or an O by 1 to 3 Å to make room for one, and how fast such a form arises is unknown. The learned potential followed up only the first round of those starts, and only where that gave a new or lower form. A formation energy has the Fermi level at the conduction edge, counts O from ½O₂ and H from ½H₂ at rest, and has Kumagai and Oba's correction for a charge's images. A level (q/q′) is the Fermi level at which those charges tie. Levels are counted from the same method's conduction edge in the perfect cell, with its atoms at rest, so a negative one is in the gap and a positive one in the band. That edge is at Γ, from a 2×2×2 mesh. Electrons that spread over more than a quarter of the atoms are the band's, and give no value. Atoms' shares and charges, lengths and harmonic wavenumbers are r²SCAN's. A free energy adds the ideal gas and three modes for each atom that comes or goes, and no other change in the film's vibrations or edges. To see whether the glass itself had relaxed, each full shell's form was undone, with any missing O put back in the best of up to 25 holes. A form one hop away wasn't, and may include such a gain. It's the end of one of the lowest few hops, and others may end lower. In, Ga and Zn count as bonded to O within 2.65, 2.35 and 2.5 Å, and to H within 2.45, 2.2 and 2.25. A bond to O is broken or made if it passes that by 0.15 Å on both sides. Coordinates are in Å from the O, the vacant site, the H or the middle of two H.", "film's_making": "The film is modelled by 8 cubic, periodic and stoichiometric cells of 154 atoms, with no surface and no hydrogen of their own. A learned potential cooled each from a melt, at 10 K/ps from 1,900 to 700 K, at no pressure. r²SCAN relaxed the cells to zero pressure, though a cube keeps a shear stress of about 1 GPa, and aged them: it put a vacancy (neutral, and +2) or a proton at each O, or a hydride beside each metal atom, relaxed, undid that and relaxed again, and kept any form that was over 0.04 eV lower with no O–O or metal–metal bond. A wider search can still find lower ones. A sputtered or ALD film isn't made so, and its structure may differ.", "known_errors": "At 34 sites r²SCAN's search was repeated with twice the effort and another seed. Of their 60 forms, 49 kept their energy within 0.05 eV. Seven came out lower, by up to 0.4 eV (about 30% of r²SCAN's gap), and four higher, by up to 0.75. Forms in five compositions were relaxed again in cells eight times as large, in r²SCAN at the lower cutoff and with no new search. Some bare vacancies then gave their electrons to the band, and fell by 0.4 to 1.5 eV (30% of r²SCAN's gap or more), so the small cell can hold forms that a film wouldn't. They were all three neutral ones whose filled level lay within 0.3 eV of the conduction edge, three of 13 from there to 0.7, and seven of nine at +1 within 0.6, but none of 13 deeper forms. With electrons kept at the defect, 39 levels moved by 0.05 eV (root mean square; 4% of that gap), and 81 formation energies by 0.06, but 20 others, in which more than five atoms move over 0.5 Å, by 0.18 (15%). At the same structures, 16 r²SCAN levels differed in VASP by 0.04 eV, and 40 formation energies by 0.07 (root mean squares; 3 and 5% of the gap). From each method's conduction edge, 29 levels lay on average 0.57 eV higher in r²SCAN than in the RPA with G₀W₀'s edge, and 0.40 higher in HSE06 (19 and 14% of G₀W₀'s gap). DD-PBE0's and HISS's differed from the RPA's by 2 and 5% of it (root mean squares), though their gaps are 17% wider. Those tests were made before starts that rearrange the film were added at −1. With about twice the starts, that form's energy then stayed within 0.05 eV at 11 of 16 sites, fell at two, by up to 0.7 eV (about half of r²SCAN's gap), and rose at three, by up to 0.5. In cells eight times as large, 20 forms with two electrons trapped beside one H were relaxed again too. Five of the nine whose filled level lay over r²SCAN's conduction edge or within 0.3 eV of it gave them to the band, but none of 11 deeper ones. With their electrons kept, their levels moved by 0.05 eV (root mean square; 3% of r²SCAN's gap). ", "lab_check": "We found no measured thermodynamic level or formation energy of this defect in an amorphous film, so those and their trends with composition are unchecked. In crystalline ZnO, r²SCAN makes H on an O site a shallow donor, as is observed. Five of hydrogen's harmonic wavenumbers in crystalline ZnO and In₂O₃ were 5.3% from measured ones in r²SCAN (root mean square, with the stretches' anharmonicity taken out), which just misses our bar of 5%. This defect's two were 8% low and 5% high. HSE06's gap of amorphous InGaZnO₄ is 21% under measured ones, and DD-PBE0's and HISS's are 8 to 9% over.", "cell": {"atoms": "In7 Ga21 Zn42 O84", "side_Å": 12.36, "film's_density_g/cm³": 5.44}, "site": "cell 5, site 132 (InGaZn2), an O that was chosen at random, apart from its cell's others", "that_O_in_the_perfect_film": {"its_metals_(and_how_many_O_each_has)": "Zn at 1.92 Å (4 O), Zn at 1.97 Å (4 O), Ga at 2.03 Å (5 O), In at 2.23 Å (6 O)", "Bader_charge_e": -1.3, "electron's_potential_energy_over_the_mean_at_O_eV": -0.2, "atoms_within_3.5_Å_xyz": "O 0.00 0.00 0.00; Zn 0.03 0.03 1.92; Zn 1.13 -1.37 -0.84; Ga -1.95 0.53 -0.19; In 0.55 1.52 -1.54; O -1.42 0.84 -2.11; O -1.98 0.56 1.73; Zn -1.50 -2.45 0.16; O 2.21 1.90 -0.27; O -2.69 -1.13 -0.57; O 1.68 -0.54 -2.48; O 0.08 -3.01 -0.88; O -0.24 3.24 -0.32; O 0.39 1.83 2.69; O 2.50 -0.87 2.03"}, "cell's_gap_eV": {"r²SCAN": 1.35, "HSE06": 2.53, "DD-PBE0": 3.6, "HISS": 3.42, "HSE06, relaxed": 2.58}, "calculated_static_permittivity_in_the_correction": 11.7, "charges": [{"charge": "+1", "starting_structures": "24", "hydrogen_is": "H on metal", "hydrogen": [{"nearest_O_Å": 2.759, "its_metals": "Zn at 1.65 Å (3 O), Zn at 1.68 Å (3 O)", "Bader_charge_e": -0.44}], "from_the_chosen_site_Å": 0.74, "film's_change": {"furthest_move": "O by 1.20 Å", "move_over_0.5_Å": "1 O and 1 Zn", "bonds_broken": "1 Ga–O and 2 Zn–O", "bonds_made": "1 In–O and 1 Zn–O"}, "atoms_within_3.5_Å_xyz": "H 0.00 0.00 0.00; Zn -0.47 0.36 1.54; Zn 0.71 -0.93 -1.21; O 1.60 2.17 -0.60; O -2.40 0.91 1.25; Zn -1.97 -2.06 -0.24; O -0.35 -2.58 -1.24; In -0.01 2.17 -1.97; O -1.79 1.10 -2.12; Ga -2.81 0.95 -0.56; O 2.26 -0.62 1.96; O 1.13 -0.18 -2.90; O -0.31 -0.80 3.02; O 2.38 -1.95 -0.74; O -0.16 2.17 2.34; Zn 1.36 2.84 1.25; Ga 3.37 -0.73 0.29; O -3.25 -0.79 -0.95", "H's_wavenumbers_cm⁻¹": [1718, 640, 530], "formation_energy_eV": {"r²SCAN": 3.17, "HSE06": 3.24, "DD-PBE0": 3.72, "HISS": 3.86, "HSE06, relaxed": 3.25}, "of_which_the_images'_correction_in_r²SCAN_eV": 0.13, "a_lower_form_one_hop_away": {"hop": "from H on metal to a hydroxyl", "barrier_in_r²SCAN_eV": 1.09, "formation_energy_eV": {"r²SCAN": 2.99, "HSE06": 3.01, "DD-PBE0": 3.53, "HISS": 3.81, "HSE06, relaxed": 3.03}}, "to_add_for_a_free_energy_eV": {"for its O, against 0.2 bar of O₂": {"100 °C": -0.39}, "for its H, against 0.05 bar of H₂": {"100 °C": 0.29}, "note": "Those two gases can't be in equilibrium together. In H₂, water sets a far lower potential for O, which wasn't calculated."}}, {"charge": "0", "starting_structures": "12, of which 5 gave electrons to the conduction band", "hydrogen_is": "H on metal", "hydrogen": [{"nearest_O_Å": 2.435, "its_metals": "Zn at 1.82 Å (3 O), Ga at 1.85 Å (4 O), In at 2.05 Å (5 O)", "Bader_charge_e": -0.49}], "trapped_electrons": {"of_the_highest_filled_level": "Zn with 3 O has 19% (and gains 0.32 e), Zn with 3 O has 13% (and gains 0.25 e), Zn with 4 O has 6% (and gains 0.07 e)", "closest_of_those_metals": "Zn–Zn at 2.81 Å, against 3.01 in the perfect film"}, "from_the_chosen_site_Å": 0.57, "film's_change": {"furthest_move": "Zn by 0.54 Å", "move_over_0.5_Å": "1 Zn", "bonds_broken": "1 Zn–O"}, "trapped_electrons'_Kohn–Sham_level_eV": {"r²SCAN": 0.23, "HSE06": -0.29, "DD-PBE0": -1.22, "HISS": -0.8, "HSE06, relaxed": -0.46}, "formation_energy_eV": {"r²SCAN": 4.86, "HSE06": 4.73, "DD-PBE0": 4.78, "HISS": 5.01, "HSE06, relaxed": 4.72}}, {"charge": "−1", "starting_structures": "117, of which 49 gave electrons to the conduction band, 6 trapped their charge elsewhere in the film and 7 went to another place or bonding", "hydrogen_is": "H on metal", "hydrogen": [{"nearest_O_Å": 2.727, "its_metals": "Zn at 1.64 Å (3 O), Zn at 1.65 Å (3 O)", "Bader_charge_e": -0.44}], "trapped_electrons": {"in_a_bond_whose_level_is_mixed_with_r²SCAN's_highest_valence_state,_or_lies_under_it": "In with 3 O (and gains 0.67 e), Ga with 3 O (and gains 0.61 e)", "closest_of_those_metals": "In–Ga at 2.61 Å, against 3.01 in the perfect film"}, "from_the_chosen_site_Å": 1.01, "film's_change": {"furthest_move": "O by 2.24 Å", "move_over_0.5_Å": "2 O and 2 Zn", "bonds_broken": "1 In–O, 2 Ga–O and 3 Zn–O", "bonds_made": "2 Zn–O"}, "atoms_within_3.5_Å_xyz": "H 0.00 0.00 0.00; Zn -0.63 0.53 1.42; Zn 0.56 -0.78 -1.35; O 2.08 -0.53 1.68; O -0.58 -2.35 -1.48; Zn -2.17 -1.86 -0.44; O 1.35 2.45 -0.77; In -0.43 2.21 -1.93; O -2.52 1.13 1.09; Ga -2.57 1.25 -0.80; O -0.46 -0.63 2.90; O 2.18 -1.97 -0.92; O 1.32 -0.07 -2.92; Ga 0.97 -1.70 2.55; O -0.28 2.31 2.23; Ga 3.23 -0.66 0.03; Zn 1.13 3.12 1.06; O -3.24 -0.42 -1.22", "H's_wavenumbers_cm⁻¹": [1826, 593, 465], "trapped_electrons'_Kohn–Sham_level_eV": {"HSE06": -1.75, "DD-PBE0": -2.73, "HISS": -2.42, "HSE06, relaxed": -1.76}, "formation_energy_eV": {"r²SCAN": 4.73, "HSE06": 4.29, "DD-PBE0": 3.88, "HISS": 4.09, "HSE06, relaxed": 4.26}, "of_which_the_images'_correction_in_r²SCAN_eV": 0.09, "to_add_for_a_free_energy_eV": {"for its O, against 0.2 bar of O₂": {"100 °C": -0.39}, "for its H, against 0.05 bar of H₂": {"100 °C": 0.29}, "note": "Those two gases can't be in equilibrium together. In H₂, water sets a far lower potential for O, which wasn't calculated."}}], "level_(+1/−1)_from_the_conduction_edge_eV": {"r²SCAN": 0.78, "HSE06": 0.53, "DD-PBE0": 0.08, "HISS": 0.12, "HSE06, relaxed": 0.51}, "that_level_with_the_lower_forms_one_hop_away_eV": {"r²SCAN": 0.87, "HSE06": 0.64, "DD-PBE0": 0.17, "HISS": 0.14, "HSE06, relaxed": 0.62}, "stable_charge_at_the_conduction_edge,_before_any_hop": {"r²SCAN": "+1", "HSE06": "+1", "DD-PBE0": "+1", "HISS": "+1", "HSE06, relaxed": "+1"}, "those_methods_agree_on_it": true, "formation_energy_of_this_site's_vacancy_with_no_H,_before_any_settling_elsewhere,_by_charge_eV": {"0": {"r²SCAN": 3.77, "HSE06": 3.59, "DD-PBE0": 3.69, "HISS": 4.08, "HSE06, relaxed": 3.58}}, "energy_of_filling_it_from_H₂,_for_each_H,_with_electrons_at_the_conduction_edge_eV": {"from charge 0 to +1": {"r²SCAN": -0.6, "HSE06": -0.36, "DD-PBE0": 0.03, "HISS": -0.22, "HSE06, relaxed": -0.33}}, "repeats": [{"method": "Exact exchange with RPA correlation in our DFT code, on r²SCAN's orbitals, with a screening cutoff of 200 eV and at the same k-point and structures. The program warns of so coarse a mesh, but in one InGaZnO₄ cell a 2×2×2 one moved a level and two barriers by under 0.01 eV (about 1% of a barrier). The gap and the edge are G₀W₀'s, on r²SCAN, with a 2×2×2 mesh and a screening cutoff of 100 eV, and the images' correction is r²SCAN's.", "cell's_gap_eV": 3.09, "level_(+1/−1)_from_the_conduction_edge_eV": 0.24}], "notes": ["At charge 0, in r²SCAN, HSE06 and relaxed HSE06, the highest filled level lies over the conduction edge or within 0.6 eV of it, so in a larger cell the band may take its electrons.", "At charge −1, a start in which the vacancy or its H went to another place or bonding lay 0.2 eV lower in the search.", "At charge −1, the film doesn't go back once the defect is undone, but in r²SCAN stays 0.61 eV over where it began."], "note_on_the_runs": "A run of rough relaxations has up to four, with the time of all and the steps of the longest.", "run_times": ["rough r²SCAN relaxations of a search, in our DFT code, 14 runs (154 atoms): 54 to 343 s each on 8 vCPUs (AMD EPYC).", "relaxations with a learned potential, and not DFT, 2 runs (154 atoms): 7 to 8 s each on one shared H100.", "rough r²SCAN relaxations of a search, in our DFT code, 58 runs (154 atoms): 72 to 1,618 s each on 4 vCPUs (AMD EPYC, AMD EPYC 9755, Intel Xeon).", "r²SCAN relaxation and single point, in our DFT code, 6 runs (154 atoms): 201 to 1,147 s each on 8 vCPUs (AMD EPYC, AMD EPYC 9755, Intel Xeon).", "single points in HSE06, DD-PBE0, HISS, with the search for lower states, in our DFT code, 3 runs (154 atoms): 38 to 172 s each on one H100.", "HSE06 relaxation and single point, in our DFT code, 3 runs (154 atoms): 20 to 64 s each on one H100.", "single points in HSE06, DD-PBE0, HISS, with the search for lower states, in our DFT code, 2 runs (154 atoms): 40 to 50 s each on one H200.", "HSE06 relaxation and single point, in our DFT code, 2 runs (154 atoms): 19 s each on one H200.", "r²SCAN force constants by finite differences, in our DFT code, 3 runs (154 atoms): 207 to 291 s each on 8 vCPUs (AMD EPYC, AMD EPYC 9755).", "the molecule O₂ in each method, in our DFT code (2 atoms): 270 s on 8 vCPUs (AMD EPYC).", "the molecule H₂ in each method, in our DFT code (2 atoms): 46 s on one H200.", "single point with r²SCAN, then GW, in our DFT code (154 atoms): 38 s on one H100.", "single point with r²SCAN, then the RPA, in our DFT code (154 atoms): 72 s on one H200.", "single point with r²SCAN, then the RPA, in our DFT code (154 atoms): 77 s on one H100.", "r²SCAN relaxation and single point, in our DFT code (154 atoms): 11 s on one H200.", "single points in r²SCAN, HSE06, DD-PBE0, HISS, with the search for lower states, in our DFT code (154 atoms): 94 s on one H200.", "single points in HSE06, with the search for lower states, in our DFT code (154 atoms): 34 s on one H200."]}